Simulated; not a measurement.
{"formula": "Co2N", "space_group": "Pnnm", "property": "relaxed structure and formation energy", "method": {"name": "r²SCAN", "program": "dft", "known_error": "On magnetic metals in our tests, it missed measured formation enthalpies by 0.08 eV per atom and volumes by 2% on average. Its competing phases and elements may have used any of our builds. Put on one zero, their energies agreed within 0.13 meV per atom in nine of ten, but about one magnetic run in fifty ended in another state."}, "notes": ["A learned potential took the relaxation's first steps, and DFT finished it. No distortion of lower symmetry was looked for, except any that an order of spins or orbitals brings, so the crystal may be unstable against one.", "The hull is built from a list of measured and predicted phases of these elements, in the same method. Most of those were relaxed by a learned potential and then loosely by DFT, which in a few left the potential's cell as it was.", "In our tests the cohesive energies of 22 transition metals missed by 0.4 eV per atom on average, and a compound carries its elements' errors in proportion.", "r²SCAN can give a metal moments that are too large, or that the real one lacks, and can choose the wrong order.", "r²SCAN puts the magnetic metals Cr, Fe and Co too low in energy beside many of their compounds, so this crystal's energy above the hull may be too high."], "caution": "Some of these results are doubtful; see the notes after them.", "values": {"formation_energy_eV_per_atom": 0.192, "energy_above_hull_meV_per_atom": 197, "cohesive_energy_eV_per_atom": 4.56, "band_gap_eV": 0.0, "states_at_fermi_level_per_eV_per_atom": 0.3, "unenhanced_sommerfeld_coefficient_mJ_per_K2_per_mol_of_atoms": 0.7, "density_g_per_cm3": 7.97, "volume_Å3_per_atom": 9.16, "magnetic_order": "antiferromagnetic", "kind_of_order_is_decided_in_this_method": true, "net_moment_μB_per_formula_unit": 0.0, "dimensions_of_bonding": 3, "is_polar": false, "nearest_neighbours_Å": {"Co–N": 1.87}, "neighbours": {"Co": "3 N (1 at 1.87 and 2 at 1.91 Å) and 12 Co at 2.60 to 2.80 Å", "N": "6 Co (2 at 1.87 and 4 at 1.91 Å) [NCo₆ octahedron, angles 86 to 94°]"}, "lowest_mixture_of_other_formulas": [{"formula": "Co", "share_of_atoms": 0.667}, {"formula": "N2", "space_group": "Pa-3", "share_of_atoms": 0.333, "formation_energy_eV_per_atom": -0.016, "structure_is_from": "the Materials Project"}], "energy_above_that_mixture_meV_per_atom": 197}, "measured": ["Measured at an unlisted temperature: a = 4.344 Å, b = 4.606 Å and c = 2.853 Å (Chemistry and Industry (London), page 1004, 1951; COD 1528414). The relaxed volume is 3.7% smaller. In the measured cell, the relaxed fractional coordinates put every atom within 0.02 Å of its measured place.", "Measured: density 7.66 g/cm³ (X-ray density).", "Measured: volume 9.52 Å³/atom (diffraction)."], "structure": {"cell": {"a": 4.297, "b": 4.575, "c": 2.796}, "sites": [["Co", "4g", 0.2603, 0.3274, 0], ["N", "2a", 0, 0, 0]], "relaxed_in": "r²SCAN", "before_relaxation": {"source": "a measured one from the Crystallography Open Database", "space_group": "Pnnm", "cell": {"a": 4.344, "b": 4.606, "c": 2.853}, "sites": [["Co", "4g", 0.261, 0.325, 0], ["N", "2a", 0, 0, 0]]}}, "notes_on_the_results": {"notes": ["The states at the Fermi level are averaged over about 0.1 eV. Its bands overlap so little that this average may be what gives it most of them, so they and the Sommerfeld coefficient are only rough.", "Through its 3 N, Co shares an edge with 1 Co, and corners with 13 Co (Co–N–Co 89 to 180°).", "The formation energy is relative to ferromagnetic fcc Co (lower in r²SCAN than its usual form) and N₂ molecules.", "Another structure of this formula, one built by analogy with a form of Fe₂N, in space group Pbcn, lies 7 meV per atom above the crystal.", "The relaxed crystal is itself among the listed phases, one from the Materials Project, and the Materials Project or the COD lists a sample in its space group.", "In its magnetic order, a distortion shifts atoms by up to 0.01 Å, which is averaged out in the structure that is given.", "Any gap is under 0.05 eV, as the valence and conduction bands touch or nearly do."]}, "run_times": {"relaxation_and_ground_state": ["r²SCAN single point, 26 runs: from 6 s (6 atoms, 160 k-points, spin-polarised) to 27 s (6 atoms, 1,728 k-points, spin-polarised) on 4 vCPUs (AMD EPYC), summing to 7.1 min.", "r²SCAN single point, 16 runs (12 atoms, spin-polarised): from 6 s (420 k-points, light settings) to 16 s (864 k-points) on 16 vCPUs, summing to 2.8 min.", "r²SCAN relaxation, 12 runs (spin-polarised): from 9 s (6 atoms, 648 k-points, 7 steps) to 21 s (6 atoms, 1,536 k-points, 9 steps) on 16 vCPUs, summing to 3.1 min.", "r²SCAN single point (6 atoms, 840 k-points, spin-polarised, light settings): 68 s on 4 vCPUs (AMD EPYC).", "r²SCAN single point with band energies, 5 runs (12 atoms, 864 k-points, spin-polarised): from 13 s (bands at 15 k-points) to 54 s (bands at 530 k-points) on 16 vCPUs, summing to 2.8 min.", "Together these used 2.9 vCPU-hours."]}}